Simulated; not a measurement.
{"formula": "Ca3Ta3NbN8", "space_group": "R-3m", "property": "electric field gradients and quadrupole couplings", "method": {"name": "r²SCAN", "program": "dft", "known_error": "In our tests on 74 crystals, 83 quadrupole couplings of various elements lay typically 10% from the measured ones, and within 25% four times in five, though small ones can be far off."}, "notes": ["The gradients are for atoms at rest. Vzz is the tensor's principal value of largest size. A coupling is the size of eQVzz/h, for the isotope's tabulated quadrupole moment Q (Stone, IAEA, INDC(NDS)-0833, 2021). A site's number counts its element's sites in the structure's order.", "Spin–orbit coupling is left out, which can move the gradients at and beside Ta. In our tests it moved some heavy elements' by next to nothing, and Bi's in Bi₂Se₃ by over half."], "caution": "Some of these results are doubtful; see the notes after them.", "structure": {"cell": {"a": 6.248, "c": 16.822}, "sites": [["Ca", "9d", 0.5, 0, 0.5], ["Ta", "9e", 0.5, 0, 0], ["Nb", "3a", 0, 0, 0], ["N", "6c", 0, 0, 0.2618], ["N", "18h", 0.1673, 0.8327, 0.5998]], "relaxed_in": "r²SCAN", "starting_structure": "a calculated one from the Alexandria database"}, "values": {"sites": {"Ca": {"Vzz_1e21_V_per_m2": -3.21, "asymmetry": 0.16, "isotope": "43Ca", "quadrupole_coupling_size_MHz": 3.16, "highest_NQR_line_MHz": 0.676}, "Ta": {"Vzz_1e21_V_per_m2": 6.21, "asymmetry": 0.01, "isotope": "181Ta", "quadrupole_coupling_size_MHz": 476, "highest_NQR_line_MHz": 102}, "Nb": {"Vzz_1e21_V_per_m2": -0.87, "asymmetry": 0.0, "Vzz_axis": "along c", "isotope": "93Nb", "quadrupole_coupling_size_MHz": 6.77, "highest_NQR_line_MHz": 1.13}, "N1": {"Vzz_1e21_V_per_m2": -0.45, "asymmetry": 0.0, "isotope": "14N", "quadrupole_coupling_size_MHz": 0.225, "highest_NQR_line_MHz": 0.168}, "N2": {"Vzz_1e21_V_per_m2": -0.53, "asymmetry": 0.03, "isotope": "14N", "quadrupole_coupling_size_MHz": 0.262, "highest_NQR_line_MHz": 0.199}}}, "ground_state": {"method": "r²SCAN", "program": "dft", "energy_above_hull_meV_per_atom": 53, "magnetic_order": "none"}, "notes_on_the_results": {"notes": ["At Nb, a coarser mesh of k-points changes the gradient by 6%.", "By Löwdin's projections, Nb's d orbitals hold 3.50 electrons, and dxy + dx²−y² − (dxz + dyz)/2 − dz² is −0.10, with z along the axis of Vzz. These counts move charge from anions to cations, so they compare only between sites with like neighbours, and to about 0.03 electron. A positive imbalance makes Vzz more positive, but uneven p orbitals, which aren't counted, often outweigh it.", "At Ca, Ta, N1 and N2, a coarser mesh of k-points may change the gradient by up to a quarter, or by 0.04 × 10²¹ V/m² where it is small."]}, "run_times": {"this_property": ["r²SCAN single point with electric field gradients (15 atoms, 10×10×10 k-mesh): 9 s on 16 vCPUs (AMD EPYC).", "r²SCAN single point with electric field gradients (15 atoms, 448 k-points): 15 s on 4 vCPUs (AMD EPYC).", "r²SCAN single point (15 atoms, 448 k-points): 23 s on 4 vCPUs (AMD EPYC).", "Together these used 4.9 vCPU-minutes."]}}